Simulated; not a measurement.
{"formula": "CaMn2As2", "space_group": "P-3m1", "property": "infrared spectrum", "method": {"name": "r²SCAN, from the harmonic vibrations at Γ and the Born charges, with those charges from Berry phases, and with the electronic permittivity in HSE06", "program": "dft", "known_error": "In our tests of r²SCAN on 200 measured infrared and Raman lines of 41 crystals, half of the frequencies were within 1.6% and nine in ten within 7%, soft ones worst, but no intensity was compared with a measurement; none of those tests was on a magnet."}, "notes": ["In our tests HSE06's electronic permittivity was 5% below the measured one in MnO, and 7 to 25% below PBEsol+U's in four oxides.", "By symmetry, the optical modes are 2A1g + 2Eg, seen in Raman spectra alone; and 2A2u + 2Eu, seen in infrared spectra alone.", "Only a few kinds of bond are examined in naming a mode's motion, so it may also stretch others.", "The lines are at their harmonic, transverse frequencies. Stability away from Γ wasn't calculated. Intensities are areas, averaged over directions and for a mole of the formula as it's written. A relative one has the largest as 100, and is null where symmetry forbids the line. Brackets give the direction of the field that is absorbed. Only the main shares of the kinetic energy are given.", "The remaining notes are on the crystal's structure and ground state.", "A non-collinear magnetic order, of which none was calculated, may be lower.", "r²SCAN can choose the wrong magnetic order, or give one to a crystal that really has none."], "caution": "Some of these results are doubtful; see the notes after them.", "structure": {"cell": {"a": 4.225, "c": 6.968}, "sites": [["Ca", "1a", 0, 0, 0], ["Mn", "2d", "1/3", "2/3", 0.3797], ["As", "2d", "1/3", "2/3", 0.7414]], "relaxed_in": "r²SCAN", "starting_structure": "a calculated one from the Materials Project"}, "values": {"infrared_active_lines": 4, "strongest_line_cm-1": 217, "its_intensity_km_per_mol": 553, "total_intensity_km_per_mol": 1182, "highest_polar_longitudinal_frequency_cm-1": 265, "lines": [{"frequency_cm-1": 100, "symmetry": "Eg", "relative_intensity": null, "raman_active": true, "kinetic_energy": "As 59%, Mn 41%"}, {"frequency_cm-1": 153, "symmetry": "Eu (⊥ c)", "relative_intensity": 21, "raman_active": false, "kinetic_energy": "Ca 81%, Mn 18%"}, {"frequency_cm-1": 163, "symmetry": "A1g", "relative_intensity": null, "raman_active": true, "kinetic_energy": "As 56%, Mn 44%"}, {"frequency_cm-1": 195, "symmetry": "A2u (∥ c)", "relative_intensity": 81, "raman_active": false, "kinetic_energy": "Ca 81%, As 19%"}, {"frequency_cm-1": 206, "symmetry": "Eg", "relative_intensity": null, "raman_active": true, "kinetic_energy": "Mn 59%, As 41%", "motion": "stretches Mn–As"}, {"frequency_cm-1": 208, "symmetry": "A1g", "relative_intensity": null, "raman_active": true, "kinetic_energy": "Mn 56%, As 44%", "motion": "stretches Mn–As"}, {"frequency_cm-1": 217, "symmetry": "Eu (⊥ c)", "relative_intensity": 100, "raman_active": false, "kinetic_energy": "As 49%, Mn 45%", "motion": "stretches Mn–As"}, {"frequency_cm-1": 240, "symmetry": "A2u (∥ c)", "relative_intensity": 11, "raman_active": false, "kinetic_energy": "Mn 63%, As 31%", "motion": "stretches Mn–As"}]}, "ground_state": {"method": "r²SCAN", "program": "dft", "energy_above_hull_meV_per_atom": 0, "magnetic_order": "antiferromagnetic"}, "notes_on_the_results": {"notes": ["The second strongest line, at 195 cm⁻¹, is 81% as strong as the strongest, so a small error could make them change places.", "The Born charges, as means over directions and each element's atoms, are 2.63 for Ca, 1.20 for Mn and −2.51 for As. A line's dipole needn't follow from the mean Born charges, since their principal values run from 2.22 to 3.46 for Ca.", "The remaining notes are on the crystal's structure and ground state.", "Learned potentials relaxed some other structures of this formula and put them higher, and DFT didn't calculate them, so one may still be lower.", "In rougher runs, whose k-points may differ, another magnetic order has nearly the lowest one's energy, and a gap in r²SCAN that is about 0.6 eV wider.", "Without a U, the gap in r²SCAN of a compound with moments on an open d shell can be several times too narrow."]}, "run_times": {"this_property": ["r²SCAN finite-difference Γ-point phonons with their ground state (5 atoms, 243 k-points, spin-polarised): 1.8 min on 16 vCPUs (AMD EPYC).", "r²SCAN single point with Berry-phase polarisation, 6 runs (5 atoms, 486 k-points, spin-polarised): 64 s to 2.1 min each on 4 vCPUs (AMD EPYC), summing to 11 min.", "HSE06 single point (5 atoms, 100 k-points, spin-polarised): 34 s on 16 vCPUs (AMD EPYC).", "HSE06 DFPT permittivity and Born charges with their ground state (5 atoms, 100 k-points, 600-point k-mesh for the field's response in a reduced basis, 1,568-point k-mesh for the sum of the electric susceptibility, 18-point k-mesh for the exact exchange in that response, spin-polarised): 9.6 min on 32 vCPUs (AMD EPYC).", "Together these used 6.5 vCPU-hours."]}}